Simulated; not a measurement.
{"formula": "Ag2ZnF8", "space_group": "P4/mcc", "property": "refractive index and optical absorption", "method": {"name": "r²SCAN by independent particles, moved to HSE06's gap, without excitons, local fields, phonons or spin–orbit coupling", "program": "dft", "known_error": "In our tests on 54 crystals with direct gaps over 1.2 eV, it missed the refractive index measured below the gap by 3% on average, while Abbe numbers were about a quarter too high, and absorption near the edge was often only half the measured."}, "notes": ["If this gap lies between the filled and the empty d levels of Ag, excitations within that shell can absorb light far below it.", "The onsets share the error of HSE06's gap. In our one test on a compound with trivalent Cu, Ag or Au, the mixed-valent AgO, HSE06's gap was a few tenths of an eV narrower than the measured one, though it often overstates other metals' gaps between d levels.", "The remaining notes are on the crystal's structure and ground state.", "In our tests on oxides and fluorides of Cu or Ag that is beyond divalent, the gap in r²SCAN was typically 45 to 65% narrower than HSE06's, which may itself be too wide."], "caution": "Some of these results are doubtful; see the notes after them.", "structure": {"cell": {"a": 5.458, "c": 9.87}, "sites": [["Zn", "2a", 0, 0, 0.25], ["Ag", "4e", 0, 0.5, 0], ["F", "16n", 0.1559, 0.2953, 0.1341]], "relaxed_in": "r²SCAN", "starting_structure": "a guess, made by putting other elements into a known structure and scaling its cell"}, "values": {"refractive_index_at_long_wavelengths": 1.84, "electronic_permittivity": 3.37, "refractive_index_at_589_nm": 1.92, "refractive_index_at_589_nm_by_polarisation": {"across c": 1.84, "along c": 2.06}, "birefringence_at_long_wavelengths": 0.189, "birefringence_at_589_nm": 0.22, "abbe_number": 13, "onset_of_direct_absorption_at_1_per_μm_eV": 3.46, "onset_above_band_gap_eV": 0.41, "onset_of_direct_absorption_at_10_per_μm_eV": 3.87, "direct_absorption_at_589_nm_per_μm": 0, "efficiency_of_an_ideal_solar_cell_0.5_μm_thick_by_direct_absorption_percent": 1.5}, "ground_state": {"method": "r²SCAN", "program": "dft", "energy_above_hull_meV_per_atom": 28, "magnetic_order": "none"}, "notes_on_the_results": {"notes": ["Every transition is moved up by 1.56 eV, which makes the least direct gap 3.08 eV, as in HSE06. The band gap in HSE06 is 3.05 eV, and without phonons nothing is absorbed between the two.", "The transition across r²SCAN's least direct gap, at M, is forbidden or nearly so: its Kane energy 2|p|²/m is under 0.01 eV. The first transition at that point whose mean Kane energy is 1 eV or more lies 2.05 eV higher.", "Direct absorption that is under 1 per μm, but can still matter in a thick piece, begins at the least direct gap of 3.08 eV.", "Some polarisation reaches 1 per μm at 3.34 eV, and at 3.56 eV all of them do, a spread of 0.22 eV. By axis, it is first reached at 3.56 eV across c and 3.34 eV along c.", "Up to 10 eV, the mean ε₂, smoothed by 0.1 eV, has a peak of 5.6 at 5.7 eV.", "Sunlight (AM1.5G) offers 1.6 mA/cm² above the band gap of 3.05 eV, of which a film 500 nm thick on a mirror, with no reflection at its front, absorbs 0.6. With only the radiative loss of a perfect absorber with that gap, a film's efficiency would be 1.5%. That is as uncertain as the absorption near the edge.", "The shift exceeds the gap that it corrects, so the strength of the absorption near the edge is uncertain.", "In hindsight, the test on AgO probably shows no error of HSE06's.", "The remaining notes are on the crystal's structure and ground state.", "The crystal lies 28 meV per atom above another structure of this formula, one built by analogy with a form of ZnAu₂F₈, in space group P2_1/c."]}, "run_times": {"this_property": ["HSE06 single point with band energies (22 atoms, 75 k-points, bands at 5 k-points): 38 s on 16 vCPUs (AMD EPYC).", "r²SCAN single point with independent-particle optics (22 atoms, 75 k-points, 171 bands, k·p interpolation between the k-points): 69 s on 4 vCPUs (AMD EPYC).", "r²SCAN single point with independent-particle optics (22 atoms, 75 k-points, 1 k-point for the optics, 32 empty bands): 18 s on 4 vCPUs (AMD EPYC).", "Together these used 16 vCPU-minutes."]}}